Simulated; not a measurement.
{"formula": "GdLu7O12", "space_group": "I2_12_12_1", "property": "band gap and magnetic moments under pressure", "method": {"name": "r²SCAN, from cells of slightly less and more volume with the shape and atoms relaxed, at 0 K", "program": "dft", "known_error": "In our tests of r²SCAN on nine mostly stiff crystals without moments, the gap's dE/d ln V was on average 1.0 eV from the measured one and its dE/dP 7 meV per GPa, though a soft crystal's error per GPa can be many times that, and those tests say nothing of a magnet's slopes."}, "notes": ["The remaining notes are on the crystal's structure and ground state.", "The gap in r²SCAN is typically 20 to 30% too narrow, by our tests.", "r²SCAN can choose the wrong magnetic order, or give one to a crystal that really has none."], "caution": "The crystal's structure or ground state is in some doubt; see the notes after the results.", "values": {"gap_slope_with_pressure_meV_per_GPa": 12.0, "gap_slope_with_log_volume_eV": -1.93, "least_direct_gap_slope_with_log_volume_eV": -2.16, "log_moment_slope_with_log_volume": 0.02, "hydrostatic_bulk_modulus_GPa": 160}, "structure": {"cell": {"a": 10.407, "b": 10.414, "c": 10.423}, "sites": [["Gd", "4c", 0, 0.25, 0.2182], ["Lu", "4a", 0.2847, 0, 0.25], ["Lu", "4a", 0.7811, 0, 0.25], ["Lu", "4b", 0.25, 0.2149, 0], ["Lu", "4b", 0.25, 0.7172, 0], ["Lu", "4c", 0, 0.25, 0.7169], ["Lu", "8d", 0.0015, 0.4995, 0.9973], ["O", "8d", 0.0971, 0.1419, 0.8695], ["O", "8d", 0.1006, 0.362, 0.3739], ["O", "8d", 0.1294, 0.4015, 0.6432], ["O", "8d", 0.1321, 0.0923, 0.1375], ["O", "8d", 0.1409, 0.1303, 0.5978], ["O", "8d", 0.1447, 0.3709, 0.0966]], "relaxed_in": "r²SCAN", "starting_structure": "a guess, made by putting other elements into another crystal's structure, and relaxing or resizing it with learned potentials"}, "ground_state": {"method": "r²SCAN", "program": "dft", "energy_above_hull_meV_per_atom": 5, "band_gap_eV": 3.98, "magnetic_order": "ferromagnetic", "kind_of_order_is_decided_in_this_method": false}, "notes_on_the_results": {"notes": ["With 2% less and more volume (steps of 0.02 in ln V), and the shape and atoms relaxed, in the same magnetic order, the pressure changes by +3.34 and −3.07 GPa, which is a bulk modulus of 160 GPa. Each 1% of volume changes a by 0.33%, b by 0.34% and c by 0.33%.", "The r²SCAN gap changes by +37 meV when squeezed and by −40 meV when stretched, so dE/d ln V is −1.93 eV and dE/dP is 12.0 meV per GPa.", "The least direct gap changes by +42 meV when squeezed and by −45 meV when stretched, so its dE/d ln V is −2.16 eV and its dE/dP is 13.5 meV per GPa.", "The integral of the spin density's size, which is 0.35 μB per atom, changes by −0.03% when squeezed and by +0.03% when stretched, so d ln m/d ln V is 0.02. The net moment doesn't change.", "The remaining notes are on the crystal's structure and ground state.", "The magnetic order is undecided, since the lowest states are too close to rank with confidence."]}, "run_times": {"this_property": ["r²SCAN relaxation in a fixed cell, 6 runs (40 atoms, 72 k-points, spin-polarised): from 77 s (2 steps) to 5.7 min (4 steps) on 16 vCPUs, summing to 16 min.", "r²SCAN single point with band energies, 3 runs (40 atoms, 72 k-points, bands at 11 k-points, spin-polarised): 38 to 81 s each on 16 vCPUs, summing to 3.3 min.", "Together these used 5.2 vCPU-hours."]}}